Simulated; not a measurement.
{"formula": "Nb4SnC2N", "space_group": "P-6m2", "property": "plasma frequency and Fermi velocity", "method": {"name": "r²SCAN", "program": "Our DFT code and BoltzTraP2 26.3.1", "known_error": "In our tests on 28 metals, its plasma frequencies missed the measured ones by 13% in the median and were mostly too high, most of all in the magnets Fe and FeSn, at 1.7 and 2.6 times the measured."}, "notes": ["BoltzTraP2 interpolated the bands from 192 irreducible k-points. The sums over the Fermi surface are at 300 K, without spin–orbit coupling. The plasma frequency is Drude's, unscreened. All electrons are taken to have one mean free path λ, which isn't calculated. Correlations that make electrons heavier are left out."], "structure": {"cell": {"a": 3.183, "c": 12.348}, "sites": [["Nb", "2g", 0, 0, 0.3837], ["Nb", "2h", "1/3", "2/3", 0.1947], ["Sn", "1a", 0, 0, 0], ["C", "2i", "2/3", "1/3", 0.286], ["N", "1d", "1/3", "2/3", 0.5]], "relaxed_in": "r²SCAN", "starting_structure": "a calculated one from the Open Quantum Materials Database"}, "values": {"plasma_frequency_eV": 4.95, "rms_fermi_velocity_1e5_m_per_s": 5.92, "resistivity_times_mean_free_path_1e-16_ohm_m2": 12.3, "lowest_plasma_frequency_eV": 2.88, "highest_plasma_frequency_eV": 5.71, "resistivity_times_mean_free_path_along_best_axis_1e-16_ohm_m2": 9.47, "resistivity_times_mean_free_path_along_worst_axis_1e-16_ohm_m2": 30.4}, "ground_state": {"method": "r²SCAN", "program": "our DFT code", "energy_above_hull_meV_per_atom": 64, "magnetic_order": "none"}, "repeats": [{"of": "a sum over the Fermi surface", "report": ["Fermi surface at 300 K, on the structure that our DFT code relaxed, by BoltzTraP2 on VASP's bands in r²SCAN without spin–orbit coupling.", "The plasma frequency is 5.71 eV in the ab plane and 2.88 along c, with a root mean square of 4.95. The root-mean-square velocity is 5.93 × 10⁵ m/s. On its own k-mesh and at 300 K, this sum has 0.36 states per eV and atom at the Fermi level.", "With one mean free path for all electrons, the resistivity times that path is 9.47 × 10⁻¹⁶ Ω m² in the ab plane and 30.5 along c, with a harmonic mean of 12.3.", "Each run chooses its own uniform k-mesh, which here has 2,646 points, so part of any difference from another run may be the mesh's."], "run_times": {"this_calculation": ["BoltzTraP2, band interpolation and Boltzmann transport, 2 runs (8 atoms, 4 bands): 7 s (81 irreducible k-points) and 8 s (192 irreducible k-points) on 4 vCPUs (AMD EPYC)."]}}], "notes_on_the_results": {"notes": ["The plasma frequency is 5.71 eV in the ab plane and 2.88 along c, with a root mean square of 4.95. On their own k-mesh, these sums have 0.36 states per eV and atom at the Fermi level.", "The resistivity times λ is 9.47 × 10⁻¹⁶ Ω m² in the ab plane and 30.4 along c, with a harmonic mean of 12.3."]}, "run_times": {"this_property": ["Our DFT code, r²SCAN single point with band energies, 2 runs (8 atoms, 576 k-points): 18 s (bands at 81 k-points) and 22 s (bands at 192 k-points) on 4 vCPUs (AMD EPYC).", "Our DFT code, r²SCAN single point with band energies (8 atoms, 576 k-points, bands at 320 k-points): 8 s on 16 vCPUs (AMD EPYC).", "BoltzTraP2, band interpolation and Boltzmann transport, 2 runs (8 atoms, 4 bands): 8 s (81 irreducible k-points) and 9 s (192 irreducible k-points) on 4 vCPUs (AMD EPYC).", "Together these used 5.9 vCPU-minutes."]}}